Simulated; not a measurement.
{"formula": "Nb4GeC2", "space_group": "Cmcm", "property": "plasma frequency and Fermi velocity", "method": {"name": "r²SCAN", "program": "The DFT code and BoltzTraP2 26.3.1", "known_error": "In our tests on 28 metals, its plasma frequencies missed the measured ones by 13% in the median and were mostly too high, most of all in the magnets Fe and FeSn, at 1.7 and 2.6 times the measured."}, "notes": ["BoltzTraP2 interpolated the bands from 1260 irreducible k-points. The sums over the Fermi surface are at 300 K, without spin–orbit coupling. The plasma frequency is Drude's, unscreened. All electrons are taken to have one mean free path λ, which isn't calculated. Correlations that make electrons heavier are left out."], "values": {"plasma_frequency_eV": 3.26, "rms_fermi_velocity_1e5_m_per_s": 3.88, "resistivity_times_mean_free_path_1e-16_ohm_m2": 18.7, "lowest_plasma_frequency_eV": 2.88, "highest_plasma_frequency_eV": 3.62, "resistivity_times_mean_free_path_along_best_axis_1e-16_ohm_m2": 15.4, "resistivity_times_mean_free_path_along_worst_axis_1e-16_ohm_m2": 23.1}, "structure": {"cell": {"a": 3.328, "b": 10.535, "c": 11.118}, "sites": [["Nb", "4a", 0, 0, 0], ["Nb", "4c", 0, 0.4214, 0.25], ["Nb", "8f", 0, 0.2645, 0.6081], ["Ge", "4c", 0, 0.107, 0.25], ["C", "8f", 0, 0.3633, 0.0621]], "relaxed_in": "r²SCAN", "starting_structure": "a calculated one from the Alexandria database"}, "ground_state": {"method": "r²SCAN", "program": "dft", "energy_above_hull_meV_per_atom": 52, "magnetic_order": "none"}, "notes_on_the_results": {"notes": ["The plasma frequency is 3.62 eV along a, 3.24 along c and 2.88 along b, with a root mean square of 3.26. On their own k-mesh, these sums have 0.38 states per eV and atom at the Fermi level.", "The resistivity times λ is 15.4 × 10⁻¹⁶ Ω m² along a, 19.3 along c and 23.1 along b, with a harmonic mean of 18.7."]}, "run_times": {"this_property": ["r²SCAN single point with band energies, 7 runs (14 atoms, 240 k-points): from 10 s (bands at 96 k-points) to 69 s (bands at 1,260 k-points) on 16 vCPUs, summing to 3.0 min.", "BoltzTraP2, band interpolation and Boltzmann transport, 4 runs (14 atoms, 8 bands): from 3 s (96 irreducible k-points) to 10 s (1,260 irreducible k-points) on 4 vCPUs (Intel Xeon), summing to 20 s.", "Together these used 49 vCPU-minutes."]}}